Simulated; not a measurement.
{"material": "Hf0.5Zr0.5O2 with Ho on 12.5% of the cation sites and compensating vacancies on 3.12% of the O sites, stress-free", "series": ["Hf0.5Zr0.5O2 with 4 X on cation sites and 2 anion vacancies, in a cell of 32 formula units, stress-free: the element X changes", "Hf0.5Zr0.5O2 with 2n Ho on cation sites and n anion vacancies, in a cell of 32 formula units, stress-free: the number n changes", "Fluorite oxides with 4 Ho on cation sites and 2 anion vacancies, in a cell of 32 formula units, stress-free: the host changes"], "method": "Plane-wave PAW DFT in our DFT code, with static nuclei, in a neutral periodic cell of 32 formula units, Hf14Zr14Ho4O62. Structures were searched with the learned potential PET-MAD, which also proposed the steps, and relaxed on r²SCAN+rVV10's forces at the k-point (¼, ¼, ¼). Values in r²SCAN, PBEsol and LDA are each relaxed again in that functional, on its own lattice, and HSE06's are single points on the r²SCAN+rVV10 structures. Energies, gaps and charges are taken on four k-points that include Γ, after a search for lower electronic states, which also tries spin in the main method, and in the others if the gap is narrow. A gap is between the last filled and the first empty level there, a defect's included. The smooth cutoff is centred at 570 eV, or 510 eV in HSE06. The cell's edges are free and its angles held, but for the monoclinic phase's own. The polar phase's long axis is a, its polar and spacer layers alternate along b, and its polar axis is c. Space groups are those of the pure oxides. Each phase was tested for a plateau by relaxing its atoms further, towards 0.001 eV/Å, and then its cell if they moved, and any fall of over 0.5 meV per formula unit was kept. The cations are in one fixed quasi-random arrangement. The 4f shell of Ho is held in the core. Coordinations are Hoppe's effective ones, with their weighted bond lengths. PET-MAD tried each compensating vacancy or guest anion on each site in turn, separately in each stress-free phase. With several such vacancies that reaches only a few of their arrangements, so a phase's lowest one may lie several to tens of meV per formula unit under the one that is given. The search for the tetragonal phase leans against forms in which Hf and Zr lose their eighth bond, and of two searches for a sevenfold phase, one that keeps it whole is preferred to one that half collapses. Two cells' levels are lined up by the mean electrostatic potential at their O atoms. There is no vibrational, surface or interface energy.", "known_errors": ["The checks against measurements give mean differences, for r²SCAN+rVV10 unless another method is named. Our marks were set beforehand. A value's is in brackets, and changes between compositions or stresses have to be within 50% of their size, with 80% going the right way.", "The polar phase's lattice constants, against measured ones of HfO2 with Ce, Y or Zr and of ZrO2: 0.6% off on 16 values (mark 1%). This met our marks.", "The HSE06 gap, against a film of Hf0.5Zr0.5O2: 6% too high on 1 value (mark 10%). This met our marks.", "The tetragonal phase's energy over the monoclinic's at 0 K, against the heats of that change in hot HfO2 and ZrO2: 28% too high on 2 values (mark 30%); the change is 98% off. This missed our marks.", "Whether the dopants with which one lab found a high remanent polarisation (Y, La, Sr, Ba, Nd, Sm and Er) favour polar over monoclinic HfO2, at 6.25%, more than those with a low one (Al, Ga, In, Mg, Co and Ni): 42 of 42 pairs go the right way. This met our marks. The order within either group wasn't tested.", "Which way HfO2's phases move with more Y, Sr, Ba, Mg or Ce, against experiment: 5 of 6 go the right way. This met our marks. The wrong one is Mg's.", "Other dopants weren't checked, nor the effects of vacancies or strain.", "VASP's r²SCAN+rVV10 differs by 6% on 23 energies (of 36 meV per formula unit on average).", "In undoped crystals, on 33 energies (of 47 meV per formula unit on average), the differences from the RPA are 6% for r²SCAN+rVV10, 33% for r²SCAN, 13% for PBEsol, 35% for LDA and 50% for HSE06.", "A doped cell's stress-free phases are searched twice, the second time harder. So a lower form may remain.", "Another quasi-random arrangement of the dopants changed 84 energies between phases by 24% on average, and 28 meV per formula unit at most."], "energy_over_the_polar_phase_meV_per_formula_unit": {"monoclinic (P2₁/c)": {"r²SCAN+rVV10": -14.1, "r²SCAN": -29.4, "PBEsol": -29.2, "LDA": -15.2, "HSE06": -39.4, "methods_agree_on_the_sign": "yes"}, "antipolar orthorhombic (Pbca)": {"r²SCAN+rVV10": -2.2, "r²SCAN": -0.5, "PBEsol": -0.5, "LDA": 0.0, "HSE06": 1.0, "methods_agree_on_the_sign": "too close to tell"}, "tetragonal (P4₂/nmc)": {"r²SCAN+rVV10": -15.6, "r²SCAN": -8.4, "PBEsol": -15.0, "LDA": -31.5, "HSE06": -10.7, "methods_agree_on_the_sign": "yes"}}, "lowest_of_these": {"r²SCAN+rVV10": "tetragonal or monoclinic (within 2 meV)", "r²SCAN": "monoclinic", "PBEsol": "monoclinic", "LDA": "tetragonal", "HSE06": "monoclinic"}, "r²SCAN+rVV10_over_the_polar_phase_in_two_other_quasi_random_arrangements_searched_once_meV_per_formula_unit": [{"monoclinic": -11.1, "antipolar": -6.6, "tetragonal": -34.6}, {"monoclinic": -18.5, "antipolar": -4.6, "tetragonal": -28.2}], "changes": {"from": "Hf0.5Zr0.5O2, stress-free", "the monoclinic (P2₁/c) phase's energy over the polar phase's, in meV per formula unit": {"r²SCAN+rVV10": 24.8, "r²SCAN": 26.3, "PBEsol": 27.2, "LDA": 29.0, "HSE06": 26.2, "methods_agree_on_the_sign": "yes"}, "the antipolar orthorhombic (Pbca) phase's energy over the polar phase's, in meV per formula unit": {"r²SCAN+rVV10": 14.6, "r²SCAN": 12.5, "PBEsol": 13.5, "LDA": 15.9, "HSE06": 11.5, "methods_agree_on_the_sign": "yes"}, "the tetragonal (P4₂/nmc) phase's energy over the polar phase's, in meV per formula unit": {"r²SCAN+rVV10": -69.5, "r²SCAN": -64.8, "PBEsol": -65.5, "LDA": -70.7, "HSE06": -64.9, "methods_agree_on_the_sign": "yes"}, "the polar phase's gap, in eV": {"r²SCAN+rVV10": -0.41, "r²SCAN": -0.37, "PBEsol": -0.29, "LDA": -0.32, "HSE06": -0.41, "methods_agree_on_the_sign": "yes"}, "the polar phase's last filled and first empty levels, in eV": {"HSE06": [0.01, -0.4]}}, "phases": {"polar orthorhombic (Pca2₁)": {"search": "PET-MAD relaxed 171 starts, of which 169 kept this phase, and r²SCAN+rVV10 refined 18.", "r²SCAN+rVV10": {"a_b_c_A": [5.256, 5.078, 5.125], "volume_per_cation_site_A3": 34.2, "by_element": {"Ho": {"coordination": 6.8, "bond_A": 2.288, "bader_charge_e": 2.21}, "Hf": {"coordination": 6.5, "bond_A": 2.121, "bader_charge_e": 2.72}, "Zr": {"coordination": 6.6, "bond_A": 2.143, "bader_charge_e": 2.68}, "O": {"coordination": 3.4, "bond_A": 2.144, "bader_charge_e": -1.36}}, "mean_anion_shifts_from_fluorite_A": {"tetragonal_along_a": 0.307, "polar_along_c": 0.236, "antipolar_along_c": 0.229}, "rms_shift_from_the_pure_phase_A": 0.19}, "r²SCAN": {"a_b_c_A": [5.274, 5.09, 5.139]}, "PBEsol": {"a_b_c_A": [5.247, 5.072, 5.118]}, "LDA": {"a_b_c_A": [5.196, 5.035, 5.076]}, "gap_eV": {"r²SCAN+rVV10": 4.17, "r²SCAN": 4.21, "PBEsol": 3.74, "LDA": 3.73, "HSE06": 5.31}, "lowest_sites_found": [{"what": "anion vacancy", "bonded_sites": ["Hf", "Ho", "Zr"], "nearest_dopant_A": 2.0, "nearest_vacancy_A": 5.8}, {"what": "anion vacancy", "bonded_sites": ["Hf", "Hf", "Zr"], "nearest_dopant_A": 3.5, "nearest_vacancy_A": 5.8}]}, "monoclinic (P2₁/c)": {"search": "PET-MAD relaxed 171 starts, of which 171 kept this phase, and r²SCAN+rVV10 refined 18.", "r²SCAN+rVV10": {"a_b_c_A": [5.31, 5.157, 5.219], "angles_deg": [90.0, 90.0, 98.9], "volume_per_cation_site_A3": 35.3, "by_element": {"Ho": {"coordination": 6.6, "bond_A": 2.277, "bader_charge_e": 2.2}, "Hf": {"coordination": 6.5, "bond_A": 2.119, "bader_charge_e": 2.71}, "Zr": {"coordination": 6.6, "bond_A": 2.137, "bader_charge_e": 2.68}, "O": {"coordination": 3.4, "bond_A": 2.14, "bader_charge_e": -1.36}}}, "r²SCAN": {"a_b_c_A": [5.336, 5.178, 5.223], "angles_deg": [90.0, 90.0, 99.1]}, "PBEsol": {"a_b_c_A": [5.311, 5.159, 5.21], "angles_deg": [90.0, 90.0, 99.3]}, "LDA": {"a_b_c_A": [5.262, 5.116, 5.169], "angles_deg": [90.0, 90.0, 99.3]}, "gap_eV": {"r²SCAN+rVV10": 4.06, "r²SCAN": 4.1, "PBEsol": 3.59, "LDA": 3.56, "HSE06": 5.16}, "last_filled_and_first_empty_levels'_shifts_from_the_polar_phase_eV": {"HSE06": [-0.03, -0.17]}, "lowest_sites_found": [{"what": "anion vacancy", "bonded_sites": ["Hf", "Ho", "Zr"], "nearest_dopant_A": 2.1, "nearest_vacancy_A": 5.5}, {"what": "anion vacancy", "bonded_sites": ["Hf", "Hf", "Zr"], "nearest_dopant_A": 3.6, "nearest_vacancy_A": 5.5}]}, "antipolar orthorhombic (Pbca)": {"search": "PET-MAD relaxed 171 starts, of which 171 kept this phase, and r²SCAN+rVV10 refined 18.", "r²SCAN+rVV10": {"a_b_c_A": [5.258, 5.061, 5.125], "volume_per_cation_site_A3": 34.09, "by_element": {"Ho": {"coordination": 6.7, "bond_A": 2.285, "bader_charge_e": 2.21}, "Hf": {"coordination": 6.6, "bond_A": 2.125, "bader_charge_e": 2.72}, "Zr": {"coordination": 6.6, "bond_A": 2.142, "bader_charge_e": 2.68}, "O": {"coordination": 3.4, "bond_A": 2.144, "bader_charge_e": -1.36}}}, "r²SCAN": {"a_b_c_A": [5.269, 5.075, 5.139]}, "PBEsol": {"a_b_c_A": [5.25, 5.055, 5.117]}, "LDA": {"a_b_c_A": [5.202, 5.018, 5.075]}, "gap_eV": {"r²SCAN+rVV10": 4.2, "r²SCAN": 4.24, "PBEsol": 3.74, "LDA": 3.72, "HSE06": 5.32}, "last_filled_and_first_empty_levels'_shifts_from_the_polar_phase_eV": {"HSE06": [-0.07, -0.07]}, "lowest_sites_found": [{"what": "anion vacancy", "bonded_sites": ["Hf", "Ho", "Zr"], "nearest_dopant_A": 2.0, "nearest_vacancy_A": 5.3}, {"what": "anion vacancy", "bonded_sites": ["Hf", "Hf", "Zr"], "nearest_dopant_A": 3.5, "nearest_vacancy_A": 5.3}]}, "tetragonal (P4₂/nmc)": {"search": "PET-MAD relaxed 171 starts, of which 171 kept this phase, and r²SCAN+rVV10 refined 18.", "r²SCAN+rVV10": {"a_b_c_A": [5.111, 5.108, 5.15], "volume_per_cation_site_A3": 33.61, "by_element": {"Ho": {"coordination": 7.8, "bond_A": 2.325, "bader_charge_e": 2.23}, "Hf": {"coordination": 6.6, "bond_A": 2.133, "bader_charge_e": 2.73}, "Zr": {"coordination": 6.9, "bond_A": 2.161, "bader_charge_e": 2.69}, "O": {"coordination": 3.5, "bond_A": 2.165, "bader_charge_e": -1.37}}, "rms_shift_from_the_pure_phase_A": 0.22, "share_of_Hf_and_Zr_with_eight_bonds_of_those_that_vacancies_allow": 0.81}, "r²SCAN": {"a_b_c_A": [5.125, 5.122, 5.174]}, "PBEsol": {"a_b_c_A": [5.102, 5.1, 5.138]}, "LDA": {"a_b_c_A": [5.06, 5.056, 5.083]}, "gap_eV": {"r²SCAN+rVV10": 4.51, "r²SCAN": 4.46, "PBEsol": 4.0, "LDA": 4.02, "HSE06": 5.65}, "last_filled_and_first_empty_levels'_shifts_from_the_polar_phase_eV": {"HSE06": [-0.07, 0.27]}, "lowest_sites_found": [{"what": "anion vacancy", "bonded_sites": ["Hf", "Hf", "Zr", "Zr"], "nearest_dopant_A": 4.0, "nearest_vacancy_A": 5.7}, {"what": "anion vacancy", "bonded_sites": ["Hf", "Hf", "Zr", "Zr"], "nearest_dopant_A": 4.2, "nearest_vacancy_A": 5.7}]}, "non-polar orthorhombic (Pbcn)": {"search": "PET-MAD relaxed 395 starts, of which 26 kept this phase, and r²SCAN+rVV10 refined 4.", "not_found": "In r²SCAN+rVV10 it relaxed to a structure nearer to the tetragonal phase. It ended 0.22 Å rms from the pure tetragonal phase, with 0 atoms over 0.7 Å from its sites, and 19% of the way to the polar phase. That end lies at -2.1 meV per formula unit from the polar phase."}}, "r²SCAN+rVV10_structure_of_the_polar_phase": {"cell_A": [[10.512, 0.0, 0.0], [0.0, 10.156, 0.0], [0.0, 0.0, 10.25]], "fractional_positions": {"Ho": "0.0145 0.0044 0.9985; 0.2378 0.5184 0.2705; 0.5007 0.5112 0.5006; 0.4865 0.7443 0.7511", "Hf": "0.0168 0.0103 0.4931; 0.9816 0.2418 0.7502; 0.0079 0.5054 0.5058; 0.9833 0.7417 0.2484; 0.2650 0.2440 0.4979; 0.2397 0.7476 0.5157; 0.5043 0.2356 0.2571; 0.4891 0.2479 0.7574; 0.5176 0.5067 0.9934; 0.4914 0.7367 0.2329; 0.7394 0.0090 0.7527; 0.7672 0.2420 0.0009; 0.7697 0.2436 0.4975; 0.7685 0.7357 0.9943", "Zr": "0.9851 0.2437 0.2455; 0.0187 0.5066 0.0025; 0.9805 0.7396 0.7501; 0.2359 0.0103 0.2486; 0.2374 0.0088 0.7382; 0.2594 0.2311 0.9824; 0.2328 0.5079 0.7500; 0.2642 0.7399 0.0004; 0.5186 0.0071 0.0013; 0.5206 0.0196 0.5195; 0.7398 0.0033 0.2505; 0.7310 0.5071 0.2493; 0.7336 0.5087 0.7472; 0.7612 0.7399 0.4966", "O": "0.1421 0.1472 0.1225; 0.1190 0.1503 0.3724; 0.1349 0.1420 0.6175; 0.1232 0.1455 0.8613; 0.0818 0.4014 0.1762; 0.1740 0.4133 0.4535; 0.0627 0.4083 0.6866; 0.1858 0.4057 0.9322; 0.1300 0.6526 0.1276; 0.1031 0.6465 0.3848; 0.1221 0.6397 0.6312; 0.1151 0.6384 0.8774; 0.0724 0.9072 0.1863; 0.1828 0.9129 0.4194; 0.0815 0.8948 0.6561; 0.1882 0.8953 0.9010; 0.3871 0.1407 0.1276; 0.3759 0.0973 0.3807; 0.3885 0.1286 0.6270; 0.3686 0.0987 0.8724; 0.3925 0.3578 0.3698; 0.3234 0.3501 0.6670; 0.4270 0.3405 0.9280; 0.3894 0.6013 0.1270; 0.3660 0.6746 0.3813; 0.3591 0.6163 0.6278; 0.3644 0.6019 0.8815; 0.3262 0.8514 0.1749; 0.3443 0.8771 0.6256; 0.4336 0.8410 0.9422; 0.6419 0.1398 0.1290; 0.6221 0.1406 0.3818; 0.6381 0.1510 0.6268; 0.6164 0.1443 0.8782; 0.5612 0.4014 0.1660; 0.6699 0.3930 0.4132; 0.5678 0.4099 0.6859; 0.6811 0.4032 0.9257; 0.6338 0.6401 0.1198; 0.6137 0.6452 0.3643; 0.6359 0.6430 0.6202; 0.6246 0.6386 0.8771; 0.5681 0.9118 0.1800; 0.6557 0.8974 0.4260; 0.5760 0.9250 0.6836; 0.6836 0.9079 0.9286; 0.8822 0.1109 0.1304; 0.8668 0.1057 0.3778; 0.8887 0.1038 0.6249; 0.8622 0.1140 0.8725; 0.8205 0.3467 0.1732; 0.9284 0.3433 0.4232; 0.8194 0.3423 0.6704; 0.9354 0.3377 0.9295; 0.8841 0.6066 0.1246; 0.8605 0.6042 0.3754; 0.8794 0.6075 0.6250; 0.8681 0.5980 0.8743; 0.8185 0.8405 0.1711; 0.9224 0.8486 0.4200; 0.8199 0.8449 0.6733; 0.9256 0.8318 0.9181"}}, "run_times": ["one phase's search with PET-MAD, and its r²SCAN+rVV10 relaxations in our DFT code, 20 runs (94 atoms): 738 to 6,507 s each on 8 vCPUs (AMD EPYC, AMD EPYC 9755, Intel Xeon, Intel Xeon 6975P-C).", "tighter r²SCAN+rVV10 relaxations of the phases in our DFT code, 12 runs (94 atoms): 69 to 139 s each on 8 vCPUs (AMD EPYC 9755, Intel Xeon 6975P-C).", "r²SCAN+rVV10 single points in our DFT code, with a search for lower electronic states and Bader charges (94 atoms): 1,673 s on 8 vCPUs (AMD EPYC 9755).", "the phases, bands and saddle relaxed again in r²SCAN, in our DFT code, with steps from PET-MAD (94 atoms): 996 s on 8 vCPUs (AMD EPYC 9755).", "tighter r²SCAN relaxations of the phases in our DFT code (94 atoms): 364 s on 8 vCPUs (AMD EPYC 9755).", "r²SCAN single points in our DFT code, with a search for lower electronic states (94 atoms): 673 s on 8 vCPUs (AMD EPYC 9755).", "the phases, bands and saddle relaxed again in PBEsol, in our DFT code, with steps from PET-MAD (94 atoms): 701 s on 8 vCPUs (AMD EPYC 9755).", "tighter PBEsol relaxations of the phases in our DFT code (94 atoms): 184 s on 8 vCPUs (AMD EPYC 9755).", "PBEsol single points in our DFT code, with a search for lower electronic states (94 atoms): 349 s on 8 vCPUs (AMD EPYC 9755).", "the phases, bands and saddle relaxed again in LDA, in our DFT code, with steps from PET-MAD (94 atoms): 836 s on 8 vCPUs (AMD EPYC 9755).", "tighter LDA relaxations of the phases in our DFT code (94 atoms): 225 s on 8 vCPUs (AMD EPYC 9755).", "LDA single points in our DFT code, with a search for lower electronic states (94 atoms): 223 s on 8 vCPUs (AMD EPYC 9755).", "HSE06 single points in our DFT code, with a search for lower electronic states (94 atoms): 60 s on one H100.", "r²SCAN+rVV10 single points in our DFT code, with a search for lower electronic states, 2 runs (94 atoms): 239 to 307 s each on 8 vCPUs (AMD EPYC 9755)."]}